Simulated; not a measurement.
{"formula": "FeBr2", "space_group": "P-3m1", "property": "relaxed structure and ground state", "method": {"name": "RPBE", "program": "dft", "in_general": "The crystal is relaxed with density functional theory in a plane-wave PAW code, using RPBE, a GGA functional, with spin. DFT starts from a learned potential's guess (PET-MAD or PET-OMat) where that lies near the starting structure, and from the starting structure too where the guess goes far. A few collinear magnetic orders are tried wherever a moment survives, and the relaxation keeps the starting symmetry unless such an order lowers it. All this is at 0 K, for perfectly ordered crystals, without zero-point energy, spin–orbit coupling, a Hubbard U or long-range dispersion forces.", "caveats": ["The ground state's runs didn't search the filling of the open d or f shell, so a state of lower energy, perhaps with a gap, may have been missed."]}, "caution": "Some of these results are doubtful; see the notes after them.", "values": {"volume_Å3_per_atom": 33.14, "density_g_per_cm3": 3.6, "formation_energy_eV_per_atom": -0.448, "band_gap_eV": 0.0, "magnetic_order": "ferromagnetic", "net_spin_moment_μB_per_formula_unit": 4.0, "largest_atomic_spin_moment_μB": 3.53}, "structure": {"cell": {"a": 3.817, "c": 7.879}, "sites": [["Fe", "1a", 0, 0, 0], ["Br", "2d", "1/3", "2/3", 0.19]], "relaxed_in": "RPBE", "starting_structure": "a measured one from the Crystallography Open Database", "before_relaxation": {"space_group": "P-3m1", "cell": {"a": 3.776, "c": 6.227}, "sites": [["Fe", "1a", 0, 0, 0], ["Br", "2d", "1/3", "2/3", 0.2381]]}}, "measured": ["Measured at an unlisted temperature: a = 3.776 Å and c = 6.227 Å (Zeitschrift für Kristallographie - New Crystal Structures 216, 510, 2001; COD 8101148). The relaxed volume is 29.3% larger. In the measured cell, the relaxed fractional coordinates put every atom within 0.30 Å of its measured place."], "notes_on_the_results": {"notes": ["Relaxed FeBr₂: space group P-3m1, 3 atoms in the primitive cell, 33.14 Å³ per atom, 3.60 g/cm³", "Neighbours: Fe has 6 Br at 2.66 Å [FeBr₆ octahedron]. Br has 3 Fe at 2.66 Å. The shortest Fe–Fe distance is 3.82 Å.", "The strongest bonds, judged by their lengths, form layers, and the shortest contact between those is Br–Br at 5.36 Å.", "DFT ends in this structure both from the starting structure and from a learned potential's guess.", "Formation energy: −0.448 eV per atom, from ferromagnetic bcc Fe (space group Im-3m) and solid Br₂ (space group Cmce).", "Magnetism: undecided, since the lowest states are too close to rank with confidence. One has opposed spins and no net moment, and the results here are for another, which is ferromagnetic, with a net moment of 4.00 μB per formula unit (μ₀M = 0.469 T). The moments within atomic spheres, whose radii are about 0.4 of each atom's shortest bond and so grow with it, are Fe 3.53, Br 0.15 μB.", "No state is clearly lower than this one, of those found from 16 collinear starts. On the structure relaxed from parallel spins, rougher runs with fewer k-points give the states these energies in meV per Fe, by the share of Fe–Fe pairs that are opposed: none at 3.82 Å, none at 6.61 Å and all at 7.88 Å, −0.2; none at 3.82 Å, none at 6.61 Å and half at 7.88 Å, −0.1; parallel, 0; 1/3 at 3.82 Å, 2/3 at 6.61 Å and none at 7.88 Å, +28. With the full k-points, and relaxed only where that promised a gain, the best other state lies 0.2 meV per Fe lower. That is within these runs' error, and here parallel spins are shown. The list leaves out further states, from +36 up.", "The Fe ions lie on a symmetry axis with their d level partly filled. Uniform strains that split it led to no clearly lower state, but no run started from a Jahn–Teller distortion that alternates from ion to ion. So RPBE could have missed a gap that needs such a distortion, or an order of the orbitals or charges.", "Band gap (RPBE): none, so it is a metal. The density of states at the Fermi level, averaged over about 0.1 eV, is 0.98 per eV per atom. Its spin polarisation is 100%, in favour of the minority spin. It is a half-metal: the majority spin has a gap of 3.52 eV, with the Fermi level 0.97 eV above the gap's lower edge."], "on_the_method": {"caveats": ["Its layers, chains or molecules are all but unbound in this functional, so its volume probably depends on where the relaxation stopped."]}}, "run_times": {"this_calculation": ["RPBE single point, 21 runs: from 1 s (3 atoms, 243 k-points, light settings) to 2.0 min (6 atoms, 96 k-points, spin-polarised, light settings) on 4 vCPUs, summing to 6.8 min.", "RPBE relaxation, 5 runs (3 atoms, spin-polarised): from 11 s (196 k-points, 2 steps) to 50 s (576 k-points, 15 steps) on 4 vCPUs, summing to 2.2 min.", "RPBE relaxation, 3 runs (spin-polarised): from 14 s (3 atoms, 2,601 k-points, 3 steps) to 24 s (6 atoms, 1,445 k-points, 2 steps) on 16 vCPUs (AMD EPYC), summing to 55 s.", "RPBE single point with band energies (3 atoms, 2,890 k-points, bands at 292 k-points, spin-polarised): 27 s on 16 vCPUs (AMD EPYC).", "RPBE single point with band energies (3 atoms, 2,890 k-points, bands at 17 k-points, spin-polarised): 16 s on 4 vCPUs (AMD EPYC).", "Together these used 59 vCPU-minutes."]}}